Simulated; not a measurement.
{"formula": "LaGe5", "space_group": "Immm", "property": "phonon spectrum", "method": {"name": "harmonic phonons by finite displacements in r²SCAN", "program": "The DFT code for the forces and phonopy 4.13 for the interpolation, with our own scripts for the force constants and sums", "known_error": "In our tests on crystals that r²SCAN makes metals without moments, the entropy at 298 K was typically 2% from the measured one and at worst 13% too low (13 crystals), the highest optical frequency at Γ, without any longitudinal shift, typically 4% and at worst 14% (14), and the zone's boundary wasn't tested."}, "notes": ["The force constants are from frozen waves at 12 distinct wavevectors, on a superlattice that is at least 12 Å across. The softest waves were calculated again with more k-points.", "The electrons are smeared by 0.15 eV, which weakens any anomaly that comes from the Fermi surface.", "The sums over the modes are given whether or not the crystal survives to each temperature, and leave out anharmonicity, thermal expansion and the electrons' part.", "The k-points can move a metal's low modes far: in our tests a denser mesh raised one by half in one metal, and made a large imaginary one real in another.", "An instability that the Fermi surface causes between the calculated wavevectors could be missed, as could a weak one to a uniform strain.", "The Debye temperature is that of a Debye spectrum with the same mean frequency, and can lie far from the usual one, which rests on the sound waves.", "The dispersion's lines are in the reciprocal axes of the conventional cell, and run from Γ up to the wave that doubles the primitive cell. A point with * is interpolated, which is least sure for the lowest branches, and can make a real mode imaginary.", "Wavevectors q are in the reciprocal axes of the conventional cell."], "structure": {"cell": {"a": 3.981, "b": 6.33, "c": 10.085}, "sites": [["La", "2a", 0, 0, 0], ["Ge", "2d", 0.5, 0, 0.5], ["Ge", "8l", 0, 0.1979, 0.3268]], "relaxed_in": "r²SCAN", "starting_structure": "a calculated one from the Materials Project"}, "values": {"has_imaginary_modes": false, "highest_frequency_cm-1": 221, "optical_frequencies_at_gamma_cm-1": [73, 81, 85, 96, 110, 111, 111, 122, 151, 151, 168, 173, 182, 209, 221], "frequencies_at_zone_boundary_cm-1": {"q = (1/2, 0, 1/2)": [32, 70, 75, 82, 88, 88, 94, 95, 110, 115, 128, 156, 159, 162, 169, 172, 207, 212], "q = (0, 0, 1)": [35, 58, 66, 67, 76, 79, 83, 101, 103, 108, 112, 139, 141, 165, 168, 169, 199, 216], "q = (0, 1/2, 1/2)": [42, 49, 62, 67, 78, 82, 97, 101, 103, 117, 124, 140, 141, 150, 164, 180, 209, 212], "q = (1/2, 1/2, 0)": [52, 64, 80, 84, 85, 86, 96, 102, 102, 115, 135, 136, 154, 170, 172, 174, 209, 212]}, "dispersion_cm-1": {"(ζ, 0, 0)": {"ζ = 0": [0, 0, 0, 73, 81, 85, 96, 110, 111, 111, 122, 151, 151, 168, 173, 182, 209, 221], "ζ = 1/4*": [51, 53, 62, 72, 87, 94, 97, 104, 106, 109, 112, 138, 145, 164, 172, 183, 207, 214], "ζ = 1/2": [55, 78, 79, 82, 85, 88, 92, 95, 109, 111, 130, 157, 160, 167, 169, 172, 210, 212], "ζ = 3/4*": [58, 68, 69, 78, 85, 90, 90, 98, 99, 114, 115, 144, 151, 160, 172, 178, 206, 217], "ζ = 1": [35, 58, 66, 67, 76, 79, 83, 101, 103, 108, 112, 139, 141, 165, 168, 169, 199, 216]}, "(0, ζ, 0)": {"ζ = 0": [0, 0, 0, 73, 81, 85, 96, 110, 111, 111, 122, 151, 151, 168, 173, 182, 209, 221], "ζ = 1/4*": [31, 32, 56, 73, 74, 75, 94, 106, 109, 111, 128, 145, 149, 160, 172, 180, 210, 218], "ζ = 1/2": [52, 55, 59, 70, 78, 84, 93, 97, 103, 118, 126, 137, 143, 149, 169, 175, 209, 212], "ζ = 3/4*": [39, 61, 71, 73, 74, 78, 89, 92, 101, 113, 120, 139, 142, 157, 166, 170, 202, 214], "ζ = 1": [35, 58, 66, 67, 76, 79, 83, 101, 103, 108, 112, 139, 141, 165, 168, 169, 199, 216]}, "(0, 0, ζ)": {"ζ = 0": [0, 0, 0, 73, 81, 85, 96, 110, 111, 111, 122, 151, 151, 168, 173, 182, 209, 221], "ζ = 1/4*": [20, 20, 31, 69, 74, 79, 94, 107, 108, 113, 116, 149, 150, 168, 171, 181, 207, 221], "ζ = 1/2": [34, 37, 53, 60, 69, 76, 89, 100, 102, 107, 114, 145, 147, 166, 168, 177, 202, 219], "ζ = 3/4*": [32, 53, 58, 65, 79, 80, 88, 91, 102, 106, 113, 141, 143, 166, 169, 169, 200, 217], "ζ = 1": [35, 58, 66, 67, 76, 79, 83, 101, 103, 108, 112, 139, 141, 165, 168, 169, 199, 216]}}, "density_of_states": {"bin_width_cm-1": 20, "percent_of_modes": [0, 2, 7, 13, 20, 14, 5, 13, 12, 1, 11, 0]}, "mean_frequency_cm-1": 121, "mean_frequency_by_element_cm-1": {"La": 98, "Ge": 125}, "debye_temperature_of_the_mean_frequency_K": 231, "widest_gap_cm-1": 16, "branch_groups": [{"branches": 16, "range_cm-1": [0, 183], "kinetic_energy_percent": {"Ge": 81, "La": 19}}, {"branches": 2, "range_cm-1": [199, 221], "kinetic_energy_percent": {"Ge": 100}}], "zero_point_energy_meV_per_atom": 22.4, "vibrational_free_energy_meV_per_atom": {"50 K": 21, "100 K": 15, "200 K": -10, "298 K": -48, "600 K": -206, "1000 K": -476}, "vibrational_entropy_J_per_K_mol_atoms": {"50 K": 6.0, "100 K": 16.7, "200 K": 31.7, "298 K": 41.1, "600 K": 58.3, "1000 K": 71.0}, "isochoric_heat_capacity_J_per_K_mol_atoms": {"50 K": 11.1, "100 K": 19.2, "200 K": 23.2, "298 K": 24.1, "600 K": 24.7, "1000 K": 24.9}, "isochoric_specific_heat_at_298_K_J_per_g_K": 0.289, "mean_on_site_force_constant_N_per_m": {"La": 86, "Ge": 78}, "rms_displacement_along_one_axis_at_298_K_Å": {"La": 0.088, "Ge": 0.112}, "rms_displacement_along_one_axis_at_0_K_Å": {"La": 0.037, "Ge": 0.048}, "rms_displacement_by_axis_at_298_K_Å": {"La": {"a": 0.085, "b": 0.083, "c": 0.097}, "Ge": {"a": 0.124, "b": 0.093, "c": 0.116}}}, "ground_state": {"method": "r²SCAN", "program": "dft", "energy_above_hull_meV_per_atom": 117, "magnetic_order": "none"}, "notes_on_the_results": {"notes": ["The zone's boundary is listed only where a wave doubles the cell. The softest mode there has 86% of its kinetic energy on Ge and 14% on La. Ge moves furthest."]}, "run_times": {"this_property": ["r²SCAN single point, 67 runs: from 16 s (6 atoms, 768 k-points) to 3.4 min (24 atoms, 192 k-points) on 16 vCPUs, summing to 97 min.", "phonopy, phonon spectrum and thermal properties from given force constants (6 atoms): 2 s on 4 vCPUs (AMD EPYC).", "phonopy, phonon density of states from given force constants (6 atoms): 2 s on 4 vCPUs (AMD EPYC).", "phonopy, phonon dispersion from given force constants (6 atoms): 2 s on 4 vCPUs (AMD EPYC).", "Together these used 26 vCPU-hours."]}}